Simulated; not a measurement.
{"formula": "NiPdCu", "space_group": "I4mm", "property": "relaxed structure and formation energy", "method": {"name": "r²SCAN", "program": "dft", "known_error": "On magnetic metals in our tests, it missed measured formation enthalpies by 0.08 eV per atom and volumes by 2% on average. Its competing phases and elements may have used any of our builds. Put on one zero, their energies agreed within 0.13 meV per atom in nine of ten, but about one magnetic run in fifty ended in another state."}, "notes": ["A learned potential took the relaxation's first steps, and DFT finished it. No distortion of lower symmetry was looked for, except any that an order of spins or orbitals brings, so the crystal may be unstable against one.", "The hull is built from a list of measured and predicted phases of these elements, in the same method. Most of those were relaxed by a learned potential and then loosely by DFT, which in a few left the potential's cell as it was.", "In our tests the cohesive energies of 22 transition metals missed by 0.4 eV per atom on average, and a compound carries its elements' errors in proportion.", "The states at the Fermi level are averaged over about 0.1 eV.", "The formation energy is relative to ferromagnetic fcc Ni, fcc Pd (ferromagnetic in r²SCAN, unlike the real metal; the moments lower that metal by about 10 meV per Pd atom) and fcc Cu.", "r²SCAN can give a metal moments that are too large, or that the real one lacks, and can choose the wrong order."], "caution": "Some of these results are doubtful; see the notes after them.", "values": {"formation_energy_eV_per_atom": 0.027, "energy_above_hull_meV_per_atom": 110, "cohesive_energy_eV_per_atom": 4.19, "band_gap_eV": 0.0, "states_at_fermi_level_per_eV_per_atom": 0.94, "unenhanced_sommerfeld_coefficient_mJ_per_K2_per_mol_of_atoms": 2.22, "density_g_per_cm3": 10.18, "volume_Å3_per_atom": 12.44, "magnetic_order": "ferromagnetic", "kind_of_order_is_decided_in_this_method": false, "net_moment_μB_per_formula_unit": 0.92, "dimensions_of_bonding": 3, "is_polar": true, "nearest_neighbours_Å": {"Ni–Cu": 2.47, "Ni–Pd": 2.59}, "neighbours": {"Ni": "4 Cu at 2.47 Å, 4 Pd at 2.59 Å and 4 Ni at 2.68 Å [cuboctahedron]", "Pd": "4 Ni at 2.59 Å, 4 Cu at 2.63 Å and 4 Pd at 2.68 Å [cuboctahedron]", "Cu": "4 Ni at 2.47 Å, 4 Pd at 2.63 Å and 4 Cu at 2.68 Å [cuboctahedron]"}, "lowest_mixture_of_other_formulas": [{"formula": "PdCu", "space_group": "Pm-3m", "share_of_atoms": 0.667, "formation_energy_eV_per_atom": -0.124, "structure_is_from": "the Materials Project"}, {"formula": "Ni", "share_of_atoms": 0.333}], "energy_above_that_mixture_meV_per_atom": 110}, "structure": {"cell": {"a": 2.685, "c": 10.353}, "sites": [["Ni", "2a", 0, 0, 0], ["Pd", "2a", 0, 0, 0.3292], ["Cu", "2a", 0, 0, 0.6532]], "relaxed_in": "r²SCAN", "before_relaxation": {"source": "a calculated one from the Alexandria database", "space_group": "I4mm", "cell": {"a": 2.679, "c": 10.719}, "sites": [["Ni", "2a", 0, 0, 0], ["Pd", "2a", 0, 0, 0.3295], ["Cu", "2a", 0, 0, 0.6534]]}}, "notes_on_the_results": {"notes": ["Another structure of this formula, one from the Materials Project in space group P3m1, lies 18 meV per atom above the crystal.", "The magnetic order is undecided, since the lowest states are too close to rank with confidence.", "A distortion to a lower symmetry shifts atoms by up to 0.02 Å, which is averaged out in the structure that is given.", "The bands are those of the cell of 12 atoms that gives the energy. It is made of copies or near copies of a smaller one, of 3 atoms, but a fresh run in that ended 2.6 meV per atom higher, with no gap on its own k-mesh. Such a difference can come from another state of the electrons, from a slight distortion that is lost, or from the k-mesh.", "A further start on the same structure and k-points, with the DFT code's light search for a lower state, ended at the same energy, as far as two builds can be compared. That search tries few states, and is no full test of this one's stability, so there may be a lower one, with other bands."]}, "run_times": {"relaxation_and_ground_state": ["The learned potential PET-OMat, first guess at the structure, which DFT may not use (3 atoms): 10 s on 4 vCPUs (AMD EPYC).", "r²SCAN single point, 11 runs: from 7 s (3 atoms, 243 k-points, spin-polarised) to 60 s (12 atoms, 288 k-points, spin-polarised, light settings) on 4 vCPUs (AMD EPYC), summing to 4.5 min.", "r²SCAN single point, 5 runs (spin-polarised): from 22 s (6 atoms, 3,200 k-points) to 1.7 min (12 atoms, 1,600 k-points) on 16 vCPUs (AMD EPYC), summing to 3.6 min.", "r²SCAN relaxation (3 atoms, 1,125 k-points, spin-polarised, 6 steps): 22 s on 4 vCPUs (AMD EPYC).", "r²SCAN relaxation, 6 runs (spin-polarised): from 24 s (3 atoms, 6,400 k-points, 5 steps) to 2.8 min (12 atoms, 1,600 k-points, 4 steps) on 16 vCPUs (AMD EPYC), summing to 6.8 min.", "r²SCAN single point with band energies, 2 runs (12 atoms, 1,600 k-points, bands at 208 k-points, spin-polarised): 6.8 to 12 min each on 16 vCPUs (Intel Xeon).", "r²SCAN single point with a light search for a lower state (12 atoms, 1,600 k-points, spin-polarised): 10 min on 16 vCPUs (Intel Xeon).", "Together these used 11 vCPU-hours."]}}